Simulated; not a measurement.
{"formula": "KAcCuO3", "space_group": "C2/m", "property": "magnetic ground state among collinear orders", "method": {"name": "r²SCAN", "program": "dft", "known_error": "On insulators without a U in our tests, it told rightly whether a magnet has a net moment or is an antiferromagnet in 124 of 135, missed measured ordered moments by 0.4 μB on average, and gave an order to 9 of 22 that really have none."}, "notes": ["The moments are spins alone, and a site's is that within a sphere whose radius is about 0.4 of its atom's shortest bond.", "A label such as O2 counts that element's sites, in the structure's order.", "The values with spin–orbit coupling rest on a further run, with no atom moved and the spins started along c. All the others leave it out.", "r²SCAN binds monovalent Cu in oxides too weakly against divalent Cu and the metal, by about 0.1 eV for each Cu atom in our test against measurement. So it makes Cu₂O unstable against CuO and Cu, though the real one is stable."], "caution": "Some of these results are doubtful; see the notes after them.", "values": {"magnetic_order": "antiferromagnetic", "kind_of_order_is_decided_in_this_method": true, "net_moment_μB_per_formula_unit": 0.0, "site_moments_μB": {"Cu": [0.45, -0.45], "O2": [0.05, -0.05], "O3": [0.06, -0.06]}, "with_spin_orbit": {"sizes_of_spin_moments_μB": {"Cu": 0.45}}, "without_it_on_the_same_k_points": {"sizes_of_spin_moments_μB": {"Cu": 0.45}}, "list_of_orders": [{"order": "the ground state's order (spins opposed in all of the Cu–Cu pairs at 3.37 Å, all at 4.05 Å and all at 4.10 Å)", "energy_meV_per_magnetic_atom": -74}, {"order": "spins opposed in none of the Cu–Cu pairs at 3.37 Å, all at 4.05 Å and none at 4.10 Å", "energy_meV_per_magnetic_atom": -74}, {"order": "spins opposed in all of the Cu–Cu pairs at 3.37 Å, all at 4.05 Å and none at 4.10 Å", "energy_meV_per_magnetic_atom": -73}, {"order": "spins opposed in none of the Cu–Cu pairs at 3.37 Å, all at 4.05 Å and all at 4.10 Å", "energy_meV_per_magnetic_atom": -73}, {"order": "no moments", "energy_meV_per_magnetic_atom": 0}]}, "structure": {"cell": {"a": 13.58, "b": 4.036, "c": 7.462, "beta": 107.03}, "sites": [["K", "4i", 0.1374, 0, 0.0659], ["Cu", "4i", 0.4932, 0, 0.7235], ["Ac", "4i", 0.1512, 0, 0.5918], ["O", "4i", 0.007, 0, 0.289], ["O", "4i", 0.3439, 0, 0.6372], ["O", "4i", 0.3589, 0, 0.208]], "relaxed_in": "r²SCAN", "starting_structure": "a calculated one from the Alexandria database"}, "ground_state": {"method": "r²SCAN", "program": "dft", "energy_above_hull_meV_per_atom": 9}, "notes_on_the_results": {"notes": ["By their coarse meshes of k-points, the list's energies can be several meV off.", "Spins are opposed in all of the Cu–Cu pairs at 3.39 Å and in all at 4.04 Å. The pairs that O bridges at over 140° are Cu–O–Cu at 4.04 Å (175°), all opposed.", "This is the lowest state found from 15 collinear starts. The list's distances and energies, per Cu, are from rougher runs with fewer k-points, on the structure relaxed from parallel spins. With the two compared states relaxed and with the full k-points, this state lies 70 meV per Cu below the state without moments. The list leaves out further states, from +39 up. In the list, the state at 0 is a metal.", "Without a U, the gap in r²SCAN of a compound with moments on an open d shell can be several times too narrow."]}}